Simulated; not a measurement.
{"formula": "K2VCl4F2", "space_group": "C2/m", "property": "Bader charges", "method": {"name": "r²SCAN+U+rVV10 (U = 1 eV on V), with Bader's analysis of the density", "program": "our DFT code", "known_error": "In our tests on over 100 crystals, our DFT code's and VASP's mean charges of an element differed by 0.01 e in the median, and by about 0.3 e at most, in perchlorates, where our DFT code's match a calculation with all the electrons."}, "notes": ["A Bader charge is not an oxidation state: in a salt it's usually smaller, and in an alloy it also counts how the atoms share the space.", "Our own script averages the atoms' charges, and gives any maximum of the density on a bond between two like atoms of a non-metal or metalloid to those atoms.", "The remaining notes are on the crystal's structure and ground state.", "In our tests on five chlorides and bromides, the gap in r²SCAN with a U was up to 1.5 eV too narrow. We have tested no fluoride, whose gap may be several eV too narrow.", "r²SCAN+U+rVV10 can choose the wrong magnetic order, or give one to a crystal that really has none.", "A U can give moments to a compound with one d electron that really has none, as it does the metal SrVO₃, and VO₂, whose ions really pair."], "values": {"mean_charges_e": {"K": 0.88, "V": 2.14, "Cl": -0.65, "F": -0.65}, "mean_basin_volumes_Å3": {"K": 20.2, "V": 7.6, "Cl": 29.8, "F": 16.2}}, "structure": {"cell": {"a": 10.839, "b": 6.927, "c": 6.856, "beta": 129.04}, "sites": [["K", "4i", 0.2509, 0, 0.7885], ["V", "2a", 0, 0, 0], ["Cl", "8j", 0.0263, 0.2401, 0.2664], ["F", "4i", 0.2084, 0, 0.1664]], "relaxed_in": "r²SCAN+U+rVV10 (U = 1 eV on V)", "starting_structure": "a calculated one, made by putting other elements into a structure from the Materials Project or the Crystallography Open Database and relaxing it with the learned potential PET-OMat"}, "ground_state": {"method": "r²SCAN+U+rVV10", "program": "our DFT code", "energy_above_hull_meV_per_atom": 0, "magnetic_order": "antiferromagnetic"}, "run_times": {"this_property": ["Our DFT code, r²SCAN+U+rVV10 single point with Bader charges (18 atoms, 96 k-points, spin-polarised): 35 s on 16 vCPUs (Intel Xeon)."]}}